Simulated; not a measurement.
{"material": "rutile TiO₂ with 2 Al for Ti and 1 O vacancy in 16 formula units, with its cations in a quasi-random order, stress-free", "wanted": "its energy against competing phases", "series": ["rutile TiO₂ with n times 2 Al for Ti and 1 O vacancy, with its cations in a quasi-random order, stress-free: the share changes"], "method": "Plane-wave PAW DFT in VASP 6.6.1 (a patched build, r10), at 0 K and without spin, in a neutral periodic cell, Ti₁₄Al₂O₃₁. It has a cutoff of 600 eV, mostly the GW potentials, a correction for Pulay stress, and 8 k-points, moved a quarter of a step off Γ. Its cations' order is the one in that cell whose pair correlations are nearest to a random alloy's. The learned potential PET-MAD relaxed all 20 distinct arrangements of its vacancies. It then searched for distortions from 194 shaken starts, and PBEsol relaxed its lowest 5 minima and went on from the lowest. The arrangements had two searches, of which the second and longer favoured symmetric ones, and replaced the first only if PBEsol put it 3 meV per formula unit lower. Each functional relaxed the atoms and the lattice itself, and went on downhill wherever a vibration at Γ was unstable, alone or with a strain, whose stiffness was taken from the learned potential. So only distortions with this cell's period were tried. Each other phase has its own search and relaxations, in a cell and on a k-mesh of its own. The α-PbO₂-type, brookite and corundum cells had no test of their vibrations in DFT. HSE06's energies are for the r²SCAN+rVV10 structures, as PBEsol's on a fine k-mesh plus the hybrid's change from it on a coarse one.", "definitions": "A formula unit is that of the undoped host, TiO₂, with its share of any added or missing atoms. Energies have no zero-point or thermal part, and no surfaces. A cell's framework is the bonds of the cations on Ti's sites, up to 1.3 times each one's mean length. The cell counts as its phase while it keeps most of the ideal framework's bonds, gains few others, and keeps roughly its shape, so it may be tilted, distorted, or rebuilt around a dopant. Coordinations are Hoppe's effective ones. Other compounds of these elements, which weren't tried, may lie lower.", "known_errors": ["Against measurements, where the first method is judged by marks that were set beforehand.", "The enthalpy from undoped rutile to anatase, brookite and α-PbO₂-type TiO₂, in r²SCAN+rVV10, PBEsol, the LDA and HSE06: 3 changes are off by 169%, 287%, 240% and 305% of their mean size (mark 50%); the sign is right in 0, 0, 0 and 0 of 3 (mark 100%). That misses.", "No energy of splitting has a check against measurements.", "Every method here puts undoped anatase, brookite and α-PbO₂-type TiO₂ below rutile, though all three are measured to lie above it.", "In four cases, finer k-meshes moved these energies by up to 1.5 meV per formula unit (6% of that difference), and HSE06's by up to 4 meV (1% of that one).", "A doped cell is one arrangement, and not an average over them. So the arrangement, and the cell's shape, can decide the sign of a change, and of a trend with the share.", "The learned potential slightly favours polar forms. Of the first 135 cells that were searched again from another seed, two ended lower, by 1 and 4 meV per formula unit. "], "a_formula_unit_could_split_into": {"rutile TiO₂": 0.875, "corundum Al₂O₃": 0.063}, "the anatase phase's energy over the rutile one's, in meV per formula unit": {"r²SCAN+rVV10": 38.3, "PBEsol": -13.5, "LDA": 14.6, "HSE06": -44.5, "methods_agree_on_the_sign": "no"}, "the α-PbO₂-type phase's energy over the rutile one's, in meV per formula unit": {"r²SCAN+rVV10": 19.9, "PBEsol": 25.6, "LDA": 16.0, "HSE06": 36.1, "methods_agree_on_the_sign": "yes"}, "the brookite phase's energy over the rutile one's, in meV per formula unit": {"r²SCAN+rVV10": -7.0, "PBEsol": -25.8, "LDA": -17.7, "HSE06": -35.9, "methods_agree_on_the_sign": "yes"}, "its energy over the compounds into which it could split, in meV per formula unit": {"r²SCAN+rVV10": 109.5, "PBEsol": 93.0, "LDA": 108.6, "HSE06": 95.1, "methods_agree_on_the_sign": "yes"}, "changes": {"from": "rutile TiO₂, stress-free", "the anatase phase's energy over the rutile one's, in meV per formula unit": {"r²SCAN+rVV10": 42.6, "PBEsol": 49.3, "LDA": 49.2, "HSE06": 46.8, "methods_agree_on_the_sign": "yes"}, "the α-PbO₂-type phase's energy over the rutile one's, in meV per formula unit": {"r²SCAN+rVV10": 46.5, "PBEsol": 48.0, "LDA": 44.5, "HSE06": 42.3, "methods_agree_on_the_sign": "yes"}, "the brookite phase's energy over the rutile one's, in meV per formula unit": {"r²SCAN+rVV10": 8.7, "PBEsol": 15.5, "LDA": 13.7, "HSE06": 4.9, "methods_agree_on_the_sign": "yes"}}, "each_phase_in_r²SCAN+rVV10": {"rutile": {"space_group": "Cm", "a_b_c_A": [4.56, 4.56, 2.948], "volume_per_formula_unit_A3": 30.64, "mean_bond_A_and_coordination": {"Ti": [1.936, 5.6], "Al": [1.904, 6.0]}, "framework's_bonds": {"ideal": 93, "lost": 0, "new": 0}, "largest_shift_from_an_ideal_site_A": 0.4, "HSE06_gap_eV": 3.51}, "anatase": {"space_group": "P1", "a_b_c_A": [3.772, 3.739, 9.539], "volume_per_formula_unit_A3": 33.63, "mean_bond_A_and_coordination": {"Ti": [1.932, 5.7], "Al": [1.868, 5.5]}, "framework's_bonds": {"ideal": 93, "lost": 0, "new": 0}, "largest_shift_from_an_ideal_site_A": 0.34, "HSE06_gap_eV": 3.96}, "α-PbO₂-type": {"space_group": "P1", "a_b_c_A": [4.517, 5.465, 4.882], "volume_per_formula_unit_A3": 30.12, "mean_bond_A_and_coordination": {"Ti": [1.937, 5.5], "Al": [1.849, 4.9]}, "framework's_bonds": {"ideal": 93, "lost": 0, "new": 0}, "largest_shift_from_an_ideal_site_A": 0.36, "HSE06_gap_eV": 4.21}, "brookite": {"space_group": "P1", "a_b_c_A": [9.138, 5.433, 5.106], "volume_per_formula_unit_A3": 31.69, "mean_bond_A_and_coordination": {"Ti": [1.936, 5.6], "Al": [1.842, 4.9]}, "framework's_bonds": {"ideal": 93, "lost": 0, "new": 0}, "largest_shift_from_an_ideal_site_A": 0.39, "HSE06_gap_eV": 3.97}, "rutile TiO₂": {"space_group": "P4_2/mnm", "a_b_c_A": [4.584, 4.584, 2.951], "volume_per_formula_unit_A3": 31.0, "mean_bond_A_and_coordination": {"Ti": [1.954, 6.0]}, "framework's_bonds": {"ideal": 48, "lost": 0, "new": 0}, "largest_shift_from_an_ideal_site_A": 0.0, "HSE06_gap_eV": 3.4}, "corundum Al₂O₃": {"space_group": "R-3c", "a_b_c_A": [4.75, 4.75, 12.963], "volume_per_formula_unit_A3": 42.21, "mean_bond_A_and_coordination": {"Al": [1.899, 5.8]}, "framework's_bonds": {"ideal": 24, "lost": 0, "new": 0}, "largest_shift_from_an_ideal_site_A": 0.0, "HSE06_gap_eV": 8.2}}, "run_times": ["a search with the learned potential PET-MAD, 6 runs (10 to 47 atoms): 32 to 296 s each on 16 vCPUs (AMD EPYC, Intel Xeon).", "a search with the learned potential PET-MAD, 4 runs (47 atoms): 249 to 430 s each on 32 vCPUs (AMD EPYC).", "PBEsol relaxation in VASP, 19 runs (47 atoms): 92 to 1,246 s each on 32 vCPUs (AMD EPYC, Intel Xeon).", "PBEsol forces on displaced atoms in VASP, 24 runs (47 atoms): 882 to 3,224 s each on 32 vCPUs (AMD EPYC, Intel Xeon).", "r²SCAN+rVV10 relaxation in VASP, 6 runs (47 atoms): 443 to 1,585 s each on 32 vCPUs (AMD EPYC).", "PBEsol permittivity and Born charges by perturbation theory in VASP, 3 runs (47 atoms): 1,575 to 2,452 s each on 32 vCPUs (AMD EPYC).", "r²SCAN+rVV10 forces on displaced atoms in VASP, 15 runs (47 atoms): 683 to 1,956 s each on 32 vCPUs (AMD EPYC, Intel Xeon).", "r²SCAN+rVV10 relaxation under constant forces in VASP, 4 runs (47 atoms): 1,459 to 2,577 s each on 32 vCPUs (AMD EPYC, Intel Xeon).", "r²SCAN+rVV10 levels on a fine mesh in VASP (47 atoms): 966 s on 32 vCPUs (Intel Xeon).", "PBEsol relaxation under constant forces in VASP, 3 runs (47 atoms): 321 to 1,288 s each on 32 vCPUs (AMD EPYC).", "PBEsol levels on a fine mesh in VASP, 5 runs (47 atoms): 761 to 1,070 s each on 32 vCPUs (AMD EPYC).", "LDA relaxation in VASP, 4 runs (47 atoms): 174 to 1,023 s each on 32 vCPUs (AMD EPYC, Intel Xeon).", "LDA forces on displaced atoms in VASP, 11 runs (47 atoms): 139 to 2,639 s each on 32 vCPUs (AMD EPYC, Intel Xeon).", "LDA permittivity and Born charges by perturbation theory in VASP (47 atoms): 2,129 s on 32 vCPUs (AMD EPYC).", "LDA relaxation under constant forces in VASP, 2 runs (47 atoms): 384 to 845 s each on 32 vCPUs (AMD EPYC, Intel Xeon).", "LDA levels on a fine mesh in VASP (47 atoms): 683 s on 32 vCPUs (AMD EPYC).", "HSE06 single point in VASP, 6 runs (10 to 47 atoms): 59 to 1,363 s each on 32 vCPUs (AMD EPYC, Intel Xeon).", "dielectric-dependent hybrid single point in VASP (47 atoms): 1,517 s on 32 vCPUs (Intel Xeon).", "PBEsol relaxation in VASP, 6 runs (10 to 24 atoms): 11 to 577 s each on 16 vCPUs (AMD EPYC, Intel Xeon).", "PBEsol forces on displaced atoms in VASP, 8 runs (24 atoms): 512 to 931 s each on 16 vCPUs (AMD EPYC, Intel Xeon).", "r²SCAN+rVV10 relaxation in VASP, 2 runs (10 to 24 atoms): 203 to 1,492 s each on 16 vCPUs (AMD EPYC).", "PBEsol permittivity and Born charges by perturbation theory in VASP (24 atoms): 1,226 s on 16 vCPUs (AMD EPYC).", "r²SCAN+rVV10 forces on displaced atoms in VASP, 2 runs (24 atoms): 730 to 773 s each on 16 vCPUs (Intel Xeon).", "LDA relaxation in VASP, 2 runs (10 to 24 atoms): 18 to 877 s each on 16 vCPUs (AMD EPYC, Intel Xeon).", "LDA forces on displaced atoms in VASP (24 atoms): 286 s on 16 vCPUs (Intel Xeon).", "PBEsol levels on a fine mesh in VASP, 2 runs (10 to 24 atoms): 49 to 295 s each on 16 vCPUs (AMD EPYC, Intel Xeon)."]}